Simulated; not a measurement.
{"formula": "C24H12N2S2", "space_group": "P-1", "property": "relaxed structure and formation energy", "method": {"name": "r²SCAN+rVV10", "program": "dft", "known_error": "On molecular and organic crystals with hydrogen in our tests, none with a Hubbard U, it put 14 formation energies 0.1 eV per atom below their measured enthalpies, and made volumes 5% too small, on average. Its competing phases and elements may have used any of our builds. Put on one zero, their energies agreed within 0.13 meV per atom in nine of ten, but about one magnetic run in fifty ended in another state."}, "notes": ["The hull is built from a list of measured and predicted phases of these elements, in the same method. Most of those were relaxed by a learned potential and then loosely by DFT, which in a few left the potential's cell as it was.", "The formation energy leaves out zero-point energy, which matters with so much hydrogen.", "The cohesive energy is relative to free atoms, and not to free molecules.", "An organic compound can lie far above the hull and still keep, since its bonds change only over high barriers.", "The groups are judged by their atoms' distances, and leave out bonds to metals.", "A label such as C1 counts that element's sites, in the structure's order.", "The formation energy is relative to graphite, H₂ molecules, N₂ molecules and orthorhombic S₈.", "Our list of phases has no other structure of this formula, so none was compared."], "caution": "Some of these results are doubtful; see the notes after them.", "values": {"formation_energy_eV_per_atom": 0.143, "energy_above_hull_meV_per_atom": 280, "cohesive_energy_eV_per_atom": 5.58, "band_gap_eV": 1.61, "gap_is_direct": false, "least_direct_gap_eV": 1.64, "density_g_per_cm3": 1.49, "volume_Å3_per_atom": 10.92, "magnetic_order": "none", "covalent_groups_of_non_metals_per_formula_unit": {"C24H12N2S2": 1}, "dimensions_of_bonding": 0, "is_polar": false, "nearest_neighbours_Å": {"C–H": 1.08, "C–N": 1.16, "C–C": 1.37, "C–S": 1.69}, "neighbours": {"C1, C3, C4, C7, C10, C11 and C19": "3 C at 1.37 to 1.46 Å", "C2 and C12": "1 N at 1.16 Å and 1 C at 1.41 Å (N–C–C 178 to 179°)", "C5": "3 C (1 at 1.38 and 2 at 1.41 Å)", "C6, C9, C13, C15, C16, C18, C20, C21, C22 and C23": "1 H at 1.08 to 1.09 Å and 2 C at 1.38 to 1.40 Å (C–C–C 119 to 121°)", "C8 and C17": "2 C at 1.38 to 1.46 Å (134° apart) and 1 S at 1.75 Å", "C14 and C24": "1 H at 1.08 Å, 1 C at 1.37 Å and 1 S at 1.69 to 1.70 Å (C–C–S 110°)", "H1, H2, H3, H4, H5, H6, H7, H8, H9, H10, H11 and H12": "1 C at 1.08 to 1.09 Å", "N1 and N2": "1 C at 1.16 Å", "S1 and S2": "2 C at 1.69 to 1.75 Å (94° apart)"}, "lowest_mixture_of_other_formulas": [{"formula": "C", "share_of_atoms": 0.575}, {"formula": "(NH4)2S", "space_group": "Fm-3m", "share_of_atoms": 0.206, "formation_energy_eV_per_atom": -0.377, "structure_is_from": "OQMD"}, {"formula": "CH4", "space_group": "I-43m", "share_of_atoms": 0.125, "formation_energy_eV_per_atom": -0.258, "structure_is_from": "the Materials Project"}, {"formula": "(NH4)2S5", "space_group": "P2_1/c", "share_of_atoms": 0.094, "formation_energy_eV_per_atom": -0.3, "structure_is_from": "the Materials Project"}], "energy_above_that_mixture_meV_per_atom": 280}, "structure": {"cell": {"a": 7.95, "b": 9.571, "c": 12.888, "alpha": 73.52, "beta": 72.74, "gamma": 72.86}, "sites": [["C", "2i", 0.0346, 0.2651, 0.0565], ["C", "2i", 0.0417, 0.2232, 0.7229], ["C", "2i", 0.0626, 0.8039, 0.0757], ["C", "2i", 0.0698, 0.2586, 0.9411], ["C", "2i", 0.0782, 0.821, 0.1751], ["C", "2i", 0.1543, 0.2388, 0.2787], ["C", "2i", 0.1272, 0.7936, 0.8855], ["C", "2i", 0.1634, 0.3179, 0.0763], ["C", "2i", 0.1931, 0.2547, 0.3723], ["C", "2i", 0.198, 0.3358, 0.1759], ["C", "2i", 0.1787, 0.8398, 0.9669], ["C", "2i", 0.2208, 0.8772, 0.1796], ["C", "2i", 0.2399, 0.6461, 0.6747], ["C", "2i", 0.2213, 0.3061, 0.8749], ["C", "2i", 0.2807, 0.3644, 0.3647], ["C", "2i", 0.2692, 0.604, 0.5752], ["C", "2i", 0.2378, 0.8251, 0.7809], ["C", "2i", 0.2869, 0.4461, 0.169], ["C", "2i", 0.2586, 0.7865, 0.6756], ["C", "2i", 0.3287, 0.4593, 0.2622], ["C", "2i", 0.316, 0.7027, 0.4747], ["C", "2i", 0.3068, 0.8848, 0.5739], ["C", "2i", 0.3339, 0.8433, 0.4743], ["C", "2i", 0.3209, 0.9093, 0.9234], ["H", "2i", 0.0942, 0.1484, 0.2843], ["H", "2i", 0.1552, 0.1808, 0.4518], ["H", "2i", 0.202, 0.5705, 0.7533], ["H", "2i", 0.2522, 0.4952, 0.5765], ["H", "2i", 0.313, 0.3738, 0.4379], ["H", "2i", 0.2806, 0.3075, 0.7877], ["H", "2i", 0.3222, 0.5225, 0.09], ["H", "2i", 0.3375, 0.6707, 0.3967], ["H", "2i", 0.3991, 0.5442, 0.255], ["H", "2i", 0.3204, 0.9947, 0.5734], ["H", "2i", 0.3687, 0.9206, 0.3959], ["H", "2i", 0.3841, 0.957, 0.964], ["N", "2i", 0.1418, 0.2595, 0.6399], ["N", "2i", 0.3409, 0.9212, 0.1814], ["S", "2i", 0.3227, 0.3594, 0.9515], ["S", "2i", 0.3951, 0.9168, 0.7851]], "relaxed_in": "r²SCAN+rVV10", "before_relaxation": {"source": "a measured one from the Crystallography Open Database", "space_group": "P-1", "cell": {"a": 8.569, "b": 9.647, "c": 13.03, "alpha": 69.23, "beta": 72.61, "gamma": 79.11}, "sites": [["C", "2i", 0.0307, 0.2558, 0.0666], ["C", "2i", 0.0599, 0.173, 0.7482], ["C", "2i", 0.0653, 0.8191, 0.0587], ["C", "2i", 0.073, 0.2332, 0.9569], ["C", "2i", 0.073, 0.8453, 0.1533], ["C", "2i", 0.1345, 0.2201, 0.293], ["C", "2i", 0.1409, 0.7858, 0.8768], ["C", "2i", 0.1564, 0.3034, 0.0855], ["C", "2i", 0.1638, 0.2368, 0.3863], ["C", "2i", 0.1798, 0.3253, 0.1862], ["C", "2i", 0.1902, 0.8331, 0.9532], ["C", "2i", 0.2219, 0.8883, 0.1596], ["C", "2i", 0.2259, 0.6172, 0.6883], ["C", "2i", 0.228, 0.266, 0.8944], ["C", "2i", 0.2415, 0.3561, 0.3736], ["C", "2i", 0.2421, 0.5785, 0.5941], ["C", "2i", 0.256, 0.7969, 0.777], ["C", "2i", 0.2585, 0.4446, 0.1759], ["C", "2i", 0.2672, 0.7554, 0.6765], ["C", "2i", 0.2892, 0.4613, 0.2687], ["C", "2i", 0.3, 0.6734, 0.4868], ["C", "2i", 0.3246, 0.8525, 0.5679], ["C", "2i", 0.3406, 0.8122, 0.4743], ["C", "2i", 0.3447, 0.883, 0.9097], ["H", "2i", 0.0842, 0.138, 0.3014], ["H", "2i", 0.131, 0.1674, 0.4576], ["H", "2i", 0.1874, 0.551, 0.7602], ["H", "2i", 0.2132, 0.4861, 0.6028], ["H", "2i", 0.2622, 0.3663, 0.4366], ["H", "2i", 0.2743, 0.2588, 0.8219], ["H", "2i", 0.2912, 0.5148, 0.1049], ["H", "2i", 0.3119, 0.6451, 0.4235], ["H", "2i", 0.3413, 0.5421, 0.2607], ["H", "2i", 0.3522, 0.9455, 0.5589], ["H", "2i", 0.3787, 0.8779, 0.4022], ["H", "2i", 0.3961, 0.9189, 0.9475], ["N", "2i", 0.1658, 0.1895, 0.6683], ["N", "2i", 0.3391, 0.9196, 0.166], ["S", "2i", 0.3255, 0.3223, 0.9679], ["S", "2i", 0.4276, 0.8698, 0.7776]]}}, "measured": ["Measured at an unlisted temperature: a = 8.569 Å, b = 9.647 Å, c = 13.030 Å, α = 69.23°, β = 72.61° and γ = 79.11° (Shi et al., The journal of physical chemistry. A, 2014; COD 1514263). The relaxed volume is 8.7% smaller. In the measured cell, the relaxed fractional coordinates put the farthest atom 0.67 Å from its measured place. One C atom's nearest N in the measured crystal lies at 1.14 Å, and in the relaxed one those two lie 1.16 Å apart. Either the calculation or the measurement may be at fault, since published coordinates are often much less sure than the cell."], "notes_on_the_results": {"notes": ["DFT reaches this structure both by itself and after a learned potential has taken the relaxation's first steps. No distortion of lower symmetry was looked for, except any that an order of spins or orbitals brings, so the crystal may be unstable against one.", "The crystal's relaxation moved far from the starting structure.", "Its volume ends 9% smaller and its cell's a ends 7% shorter than in the measured structure from which it began. The calculation leaves out thermal and zero-point expansion.", "The strongest bonds, judged by their lengths, form separate C₂₄H₁₂N₂S₂ groups, and the shortest contact between those is H–H at 2.26 Å. Between atoms other than H it is N–S at 3.14 Å.", "No moments survive from a start with parallel spins.", "The band gap is indirect, from the zone-boundary point k = (0.5, 0.5, 0) to the zone-boundary point k = (0, 0.5, 0). The least direct gap lies at the zone-boundary point k = (0, 0.5, 0). Here k is in the reciprocal axes of the conventional cell.", "In our tests on crystals of molecules, so narrow a gap in r²SCAN+rVV10 was typically 25 to 40% narrower than HSE06's, which may itself be too narrow."]}, "run_times": {"relaxation_and_ground_state": ["The learned potential PET-MAD, first guess at the structure, which DFT may not use (80 atoms): 74 s on 4 vCPUs (AMD EPYC).", "r²SCAN+rVV10 single point, 2 runs (80 atoms, 12 k-points, spin-polarised): 13 to 39 s each on 16 vCPUs.", "r²SCAN+rVV10 relaxation, 5 runs (80 atoms): from 6 s (8 k-points, 2 steps) to 68 s (12 k-points, 15 steps) on 16 vCPUs, summing to 2.8 min.", "r²SCAN+rVV10 single point with band energies, 3 runs (80 atoms, 12 k-points): from 11 s (bands at 15 k-points) to 62 s (bands at 69 k-points) on 16 vCPUs, summing to 1.7 min.", "Together these used 90 vCPU-minutes."]}}